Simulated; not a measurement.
{"material": "amorphous Ge₂₆S₇₄", "family": "selector and phase-change alloys", "design": {"base": "S", "second": "Ge", "second_percent": 26, "third": null, "third_percent": 0, "fourth": null, "fourth_percent": 0}, "nominal_atomic_percent": {"Ge": 26.0, "S": 74.0}, "method": "One cell of this glass, which learned potentials quenched from the melt and DFT then relaxed. One cell's values scatter about the glass's. The melts were cooled under a load, which was chosen to bring six trial glasses near their measured densities. So fast a quench leaves more disorder than a real glass has, and the composition may really crystallise or unmix. VASP then calculated the cells in r²SCAN+rVV10 at one k-point, without spin. A learned potential proposes how the ions follow a strain or a field, and directions in which it slides are pinned. That can leave one cell's modulus a fifth too high. The moduli are Voigt's averages, an upper bound. Neighbours are counted within 0.4 Å of the sum of their covalent radii but not across four-membered rings, and their means are over the atoms. The mean bond length averages each kind of bond's median. The formation energy is from the elements' crystals and molecules, with no correction. The electrons' responses are plain r²SCAN's. The spectrum is of independent electrons on a finer mesh, with the empty bands raised by HSE06's shift. Tauc's line is fitted where α is 100,000 to 400,000 per cm. The index is at 1550 nm, from that spectrum alone. The index leaves out the defects' absorption, below the Tauc gap or under 0.25 eV in r²SCAN. A nearly gapless cell's index can be a fifth from the others'.", "check_against_measurements": {"summary": "Against measurements on chalcogenide films and glasses, this method's mean error, and its root-mean-square error in a change, were: density 3% low and 4% (32 cases, and 1 with no value); Young's modulus 14% low and 20% (32 cases); index 7% high and 11% (18 cases); dielectric constant κ 4% high and 24% (8 cases, and 2 with no value); Tauc gap 22% low and 29% (27 cases). Over amorphous materials of all sorts, they were 1% high and 2% for 50 bond lengths, and 1% high and 13% for 53 coordination numbers. Between like materials the Tauc gap did no better than predicting no change. There were too few cases to judge dielectric constant κ. No formation energy or thermal conductivity was compared.", "properties": {"density": {"bar": "met", "least_change_taken_as_resolved": "10%"}, "Young's modulus": {"bar": "missed, with an error in a change of 20%, against a bar of 13% and 44% for predicting no change", "least_change_taken_as_resolved": "22%"}, "refractive index": {"bar": "missed, with an error in a change of 11%, against a bar of 3.5% and 22% for predicting no change", "least_change_taken_as_resolved": "13%"}, "mean bond length": {"bar": "missed, with an error in a change of 2.7% among films, against a bar of 2% and 22% for predicting no change", "least_change_taken_as_resolved": "4%"}, "mean coordination number": {"bar": "missed, with an error in a change of 13% (15% among films), against a bar of 10% and 69% for predicting no change", "least_change_taken_as_resolved": "17%"}}, "failed": {"Tauc gap, between like materials": "an error in a change of 29%, against a bar of 9% and 24% for predicting no change"}}, "atoms_in_the_cell": {"Ge": 26, "S": 74}, "density_g_per_cm3": 2.412, "youngs_modulus_gpa": 13.097, "mean_coordination": 2.52, "mean_bond_length_angstrom": 2.203, "formation_energy_ev_per_atom": -0.229, "static_dielectric_constant": 5.133, "refractive_index": 1.991, "tauc_gap_ev": 2.381, "bulk_modulus_gpa": 8.116, "shear_modulus_gpa": 5.319, "electronic_dielectric_constant": 3.974, "hse06_gap_between_levels_at_gamma_ev": 3.119, "failures": [], "structure_from_the_learned_potential": {"cubic_cell_side_angstrom": 14.232, "positions_angstrom": {"Ge": [[2.192, 6.838, 13.633], [11.212, 0.724, 8.983], [13.894, 8.56, 11.725], [13.386, 2.598, 10.704], [1.941, 10.037, 13.731], [1.588, 12.087, 5.632], [7.43, 4.88, 4.811], [5.879, 7.425, 6.205], [4.436, 3.284, 3.906], [6.888, 3.094, 10.713], [8.553, 2.028, 3.229], [11.818, 2.457, 3.038], [10.859, 9.7, 13.053], [4.575, 0.799, 9.534], [10.234, 3.785, 10.425], [6.941, 5.187, 13.264], [4.176, 10.133, 5.345], [0.847, 3.095, 3.464], [9.999, 11.942, 8.192], [4.28, 4.01, 0.664], [13.192, 12.642, 7.418], [9.396, 10.269, 5.365], [8.001, 5.096, 8.152], [8.485, 7.42, 0.085], [10.248, 9.449, 2.237], [1.846, 3.344, 9.856]], "S": [[6.282, 7.036, 0.078], [9.386, 8.968, 7.208], [3.401, 5.063, 13.13], [6.273, 3.29, 0.013], [3.826, 8.382, 4.014], [12.055, 11.22, 8.667], [12.124, 13.105, 0.751], [12.365, 4.636, 2.863], [8.674, 9.304, 13.156], [9.142, 5.489, 13.421], [13.909, 4.837, 4.218], [8.676, 10.212, 8.687], [13.638, 11.813, 5.394], [2.13, 7.305, 1.581], [0.884, 12.994, 8.494], [1.275, 3.381, 1.261], [2.956, 2.229, 0.979], [13.659, 1.371, 3.663], [1.839, 13.9, 6.906], [14.148, 3.324, 8.739], [3.773, 13.008, 10.173], [8.069, 4.161, 2.827], [10.822, 2.369, 0.996], [3.235, 2.219, 8.516], [10.582, 12.963, 13.693], [6.883, 0.855, 4.13], [2.499, 2.693, 4.874], [6.214, 5.157, 11.178], [11.674, 8.301, 11.536], [0.074, 7.049, 8.74], [7.689, 10.357, 3.879], [5.529, 12.007, 9.749], [8.759, 11.126, 2.293], [10.324, 1.786, 4.536], [0.957, 13.999, 0.684], [4.328, 5.094, 2.599], [12.039, 4.092, 11.691], [4.486, 12.019, 4.184], [6.375, 6.642, 8.224], [2.044, 13.379, 13.202], [9.386, 13.724, 9.352], [3.264, 8.573, 12.744], [12.492, 0.553, 10.78], [11.084, 11.727, 12.124], [2.653, 5.439, 10.083], [11.908, 9.686, 0.791], [1.932, 6.269, 8.361], [8.838, 2.564, 11.678], [0.121, 6.671, 12.832], [5.651, 3.821, 5.684], [5.469, 1.544, 11.431], [9.473, 5.757, 9.701], [9.384, 7.419, 2.092], [12.18, 0.332, 7.028], [2.511, 12.265, 3.613], [11.149, 9.421, 4.264], [7.109, 3.071, 8.526], [0.147, 10.591, 12.54], [6.05, 0.274, 7.887], [5.981, 9.634, 6.529], [5.301, 1.388, 2.945], [0.503, 8.833, 9.669], [2.469, 10.365, 6.723], [5.658, 12.491, 7.764], [9.105, 4.774, 6.263], [7.132, 7.038, 4.437], [1.135, 9.092, 1.402], [3.743, 7.05, 5.576], [13.402, 0.425, 0.06], [1.108, 2.487, 11.789], [9.191, 1.158, 1.278], [10.748, 2.828, 8.493], [3.198, 11.894, 13.957], [9.699, 12.362, 6.025]]}}, "structure_relaxed_by_dft": {"cubic_cell_side_angstrom": 14.314, "positions_angstrom": {"Ge": [[2.195, 6.827, 13.71], [11.269, 0.767, 9.0], [13.988, 8.555, 11.817], [13.42, 2.635, 10.79], [1.956, 10.042, 13.801], [1.597, 12.16, 5.655], [7.442, 4.922, 4.848], [5.891, 7.482, 6.243], [4.48, 3.304, 3.903], [6.907, 3.123, 10.748], [8.62, 2.071, 3.285], [11.904, 2.467, 3.112], [10.955, 9.733, 13.142], [4.564, 0.804, 9.591], [10.262, 3.818, 10.481], [6.989, 5.2, 13.333], [4.187, 10.198, 5.385], [0.872, 3.097, 3.457], [10.095, 12.053, 8.195], [4.32, 4.024, 0.679], [13.301, 12.777, 7.459], [9.484, 10.354, 5.369], [8.024, 5.139, 8.203], [8.554, 7.43, 0.089], [10.303, 9.492, 2.242], [1.824, 3.355, 9.971]], "S": [[6.338, 7.068, 0.043], [9.451, 9.068, 7.228], [3.465, 5.067, 13.215], [6.328, 3.307, 0.018], [3.838, 8.432, 4.052], [12.154, 11.392, 8.76], [12.196, 13.16, 0.79], [12.457, 4.645, 2.891], [8.769, 9.307, 13.225], [9.195, 5.482, 13.506], [14.041, 4.866, 4.193], [8.733, 10.344, 8.674], [13.71, 11.91, 5.437], [2.169, 7.309, 1.567], [0.932, 13.11, 8.517], [1.308, 3.361, 1.243], [2.997, 2.228, 0.982], [13.759, 1.367, 3.693], [1.889, 13.983, 6.915], [14.201, 3.412, 8.85], [3.764, 13.094, 10.208], [8.097, 4.201, 2.869], [10.902, 2.417, 1.069], [3.138, 2.176, 8.594], [10.626, 12.973, 13.852], [6.938, 0.9, 4.191], [2.539, 2.66, 4.851], [6.247, 5.188, 11.243], [11.76, 8.318, 11.621], [0.14, 7.056, 8.811], [7.754, 10.445, 3.902], [5.507, 12.082, 9.735], [8.827, 11.181, 2.298], [10.389, 1.818, 4.613], [0.952, 14.129, 0.626], [4.367, 5.131, 2.611], [12.05, 4.114, 11.783], [4.494, 12.09, 4.22], [6.408, 6.698, 8.269], [1.997, 13.389, 13.242], [9.427, 13.854, 9.316], [3.232, 8.563, 12.755], [12.528, 0.582, 10.82], [11.129, 11.782, 12.241], [2.702, 5.43, 10.177], [11.992, 9.709, 0.809], [1.988, 6.254, 8.448], [8.856, 2.586, 11.722], [0.117, 6.651, 12.914], [5.652, 3.866, 5.712], [5.476, 1.577, 11.471], [9.502, 5.798, 9.756], [9.428, 7.454, 2.111], [12.294, 0.398, 7.064], [2.52, 12.299, 3.622], [11.216, 9.449, 4.275], [7.14, 3.104, 8.556], [0.126, 10.593, 12.643], [6.05, 0.32, 7.946], [6.003, 9.701, 6.582], [5.396, 1.429, 2.957], [0.526, 8.836, 9.756], [2.467, 10.428, 6.764], [5.672, 12.606, 7.785], [9.122, 4.808, 6.305], [7.152, 7.091, 4.472], [1.145, 9.08, 1.377], [3.749, 7.103, 5.613], [13.45, 0.401, 0.071], [1.05, 2.499, 11.903], [9.259, 1.215, 1.322], [10.817, 2.887, 8.542], [3.171, 11.939, 14.014], [9.89, 12.45, 6.007]]}}, "run_times": ["melt and quench on a learned NEP in LAMMPS, and an anneal on PET-MAD-S 1.6, 6 runs (100 atoms): 730 to 1,422 s each on 4 vCPUs (AMD EPYC, Intel Xeon).", "r²SCAN+rVV10 relaxation in VASP, 6 runs (100 atoms): 271 to 525 s each on 16 vCPUs (AMD EPYC, Intel Xeon).", "r²SCAN response to a field in VASP, 4 runs (100 atoms): 1,043 to 2,487 s each on 16 vCPUs (AMD EPYC, Intel Xeon).", "r²SCAN+rVV10 force constants in VASP, 4 runs (100 atoms): 510 to 823 s each on 16 vCPUs (Intel Xeon).", "r²SCAN+rVV10 elastic constants in VASP, 5 runs (100 atoms): 798 to 1,276 s each on 16 vCPUs (AMD EPYC, Intel Xeon).", "HSE06 levels in VASP, 4 runs (100 atoms): 153 to 191 s each on 16 vCPUs (AMD EPYC, Intel Xeon).", "r²SCAN optical spectrum in VASP, 4 runs (100 atoms): 481 to 1,083 s each on 16 vCPUs (AMD EPYC, Intel Xeon).", "r²SCAN+rVV10 elastic constants in VASP, with no result: 1,301 s on 16 vCPUs (AMD EPYC)."]}